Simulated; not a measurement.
{"formula": "GeSiS4", "space_group": "I-4", "property": "band gap under pressure", "method": {"name": "r²SCAN, from cells of slightly less and more volume with the shape and atoms relaxed, at 0 K", "program": "dft", "known_error": "In our tests of r²SCAN on nine mostly stiff crystals without moments, the gap's dE/d ln V was on average 1.0 eV from the measured one and its dE/dP 7 meV per GPa, though a soft crystal's error per GPa can be many times that."}, "notes": ["The remaining notes are on the crystal's structure and ground state.", "The gap in r²SCAN is typically 20 to 30% too narrow, by our tests."], "caution": "Some of these results are doubtful; see the notes after them.", "values": {"gap_slope_with_pressure_meV_per_GPa": -72.5, "gap_slope_with_log_volume_eV": 1.81, "least_direct_gap_slope_with_log_volume_eV": -0.28, "hydrostatic_bulk_modulus_GPa": 25.0}, "structure": {"cell": {"a": 5.62, "c": 8.846}, "sites": [["Ge", "2a", 0, 0, 0], ["Si", "2c", 0, 0.5, 0.25], ["S", "8g", 0.2229, 0.2592, 0.1288]], "relaxed_in": "r²SCAN", "starting_structure": "a calculated one from the Alexandria database"}, "ground_state": {"method": "r²SCAN", "program": "dft", "energy_above_hull_meV_per_atom": 9, "band_gap_eV": 2.79, "magnetic_order": "none"}, "notes_on_the_results": {"notes": ["With 2% less and more volume (steps of 0.02 in ln V), and the shape and atoms relaxed, the pressure changes by +0.52 and −0.48 GPa, which is a bulk modulus of 25.0 GPa. Each 1% of volume changes a by 0.53% and c by −0.06%.", "The r²SCAN gap changes by −38 meV when squeezed and by +35 meV when stretched, so dE/d ln V is 1.81 eV and dE/dP is −72.5 meV per GPa.", "The least direct gap changes by +5 meV when squeezed and by −7 meV when stretched, so its dE/d ln V is −0.28 eV and its dE/dP is 11.3 meV per GPa.", "A slope of under 1 eV in the volume is within the method's error, so even its sign is unsure."]}, "run_times": {"this_property": ["r²SCAN relaxation in a fixed cell, 5 runs (6 atoms, 300 k-points): from 7 s (1 step) to 27 s (2 steps) on 4 vCPUs (AMD EPYC), summing to 70 s.", "r²SCAN single point with band energies, 3 runs (6 atoms, 4×4×4 k-mesh): from 7 s (bands at 27 k-points) to 10 s (bands at 47 k-points) on 4 vCPUs, summing to 25 s.", "Together these used 6.3 vCPU-minutes."]}}